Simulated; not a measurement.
{"formula": "YCoAl2", "space_group": "Cmcm", "property": "electric field gradients and quadrupole couplings", "method": {"name": "r²SCAN", "program": "dft", "known_error": "In our tests on 74 crystals, 83 quadrupole couplings of various elements lay typically 10% from the measured ones, and within 25% four times in five, though small ones can be far off."}, "notes": ["The gradients are for atoms at rest. Vzz is the tensor's principal value of largest size. A coupling is the size of eQVzz/h, for the isotope's tabulated quadrupole moment Q (Stone, IAEA, INDC(NDS)-0833, 2021).", "The remaining notes are on the crystal's structure and ground state.", "r²SCAN puts the magnetic metals Cr, Fe and Co too low in energy beside many of their compounds, so one that has been made can seem unstable, most of all where that element is among its competing phases."], "caution": "Some of these results are doubtful; see the notes after them.", "values": {"sites": {"Y": {"Vzz_1e21_V_per_m2": -8.44, "asymmetry": 0.64}, "Co": {"Vzz_1e21_V_per_m2": 1.4, "asymmetry": 0.81, "isotope": "59Co", "quadrupole_coupling_size_MHz": 14.2, "highest_NQR_line_MHz": 2.83}, "Al": {"Vzz_1e21_V_per_m2": 2.42, "asymmetry": 0.15, "Vzz_axis": "at 65° to its shortest bond (to Co)", "isotope": "27Al", "quadrupole_coupling_size_MHz": 8.57, "highest_NQR_line_MHz": 2.56}}}, "structure": {"cell": {"a": 4.004, "b": 10.134, "c": 6.959}, "sites": [["Y", "4c", 0, 0.0581, 0.25], ["Co", "4c", 0, 0.7843, 0.25], ["Al", "8f", 0, 0.3352, 0.0568]], "relaxed_in": "r²SCAN", "starting_structure": "a calculated one from the Materials Project"}, "ground_state": {"method": "r²SCAN", "program": "dft", "energy_above_hull_meV_per_atom": 15, "magnetic_order": "none"}, "notes_on_the_results": {"notes": ["Among the atoms of Al, Vzz lies along 2 different directions.", "By Löwdin's projections, Al's p orbital along the axis of Vzz holds 0.76 electrons, and the two across it 0.82 each on average. These counts move charge from anions to cations, so they compare only between sites with like neighbours, and to about 0.03 electron. In our tests an imbalance of under 0.2 electron followed the gradient poorly.", "At Y and Co, a coarser mesh of k-points may change the gradient by up to a quarter, or by 0.04 × 10²¹ V/m² where it is small.", "Where the asymmetry is near 1, Vzz's sign and axis say little."]}, "run_times": {"this_property": ["r²SCAN single point with electric field gradients, 2 runs (8 atoms): 8 s (1,344 k-points) and 13 s (2,880 k-points) on 16 vCPUs (AMD EPYC).", "r²SCAN single point (8 atoms, 600 k-points): 21 s on 4 vCPUs (AMD EPYC).", "Together these used 7.0 vCPU-minutes."]}}